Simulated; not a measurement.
{"formula": "Tl2CeAcS4", "space_group": "P2/m", "property": "orbital make-up of the electronic states", "method": {"name": "r²SCAN+rVV10, with Löwdin's projections of the states", "program": "our DFT code", "known_error": "In our tests on 61 crystals, our DFT code and VASP agreed within 0.05 eV on a centre and 1 point on a share nine times in ten, but another choice of orbitals often changes a share by 10 to 60% of itself, and typically moves a centre by 0.1 eV, or by 0.3 for an early metal's d and 0.7 for a metal's p."}, "notes": ["Our DFT code projects the states on free atoms' orbitals, made orthogonal by Löwdin's method, and our own script averages over energy, so counts and shares are approximate.", "A shell's centre is the mean energy of the middle 80% of its filled states, over all its element's atoms, and its marks are the means around their 10% and 90% points. Its count includes its share of the bonds, so a formally empty shell has one too.", "Energies are from the valence-band top, and states are counted down to −12 eV, or −17 for Tl 6s, Tl 6p, Ce 5d, Ac 6d and S 3p. A shell may have gaps between its marks, so its centre is a mean and needn't be a level. Weight in a distant band can pull a mark far out, and the centre too.", "The shares of the highest filled and the lowest empty state are means over any states that are degenerate with them. Those within 0.3 eV can differ, since a flatter band nearby can outweigh that state.", "The rest of the states lies in shells that aren't named, such as most elements' outer s, or in no orbital, as between the atoms. Most metals' empty p shells aren't projected on, so their neighbours' counts and shares take in part of that weight.", "The d shells of Ce and Ac are wide enough to take in part of the neighbours' states, so their weight in the filled states can be too high.", "The f shell of Ac is empty in the free atom, so its count is mixed in from other states, and its weight in the filled states depends much on the projection.", "These states are calculated without spin–orbit coupling, which would split Ce 4f and Tl 6p, and could mix or swap the make-up of the band edges.", "The remaining notes are on the crystal's structure and ground state.", "r²SCAN leaves the 4f electron of trivalent Ce at the Fermi level, which can make an insulator a metal. A partly filled 4f shell has several states in r²SCAN, and a calculation can end in one that is up to 0.1 eV per atom above the lowest.", "The ground state leaves out spin–orbit coupling, which may narrow or close its gap.", "r²SCAN+rVV10 can choose the wrong magnetic order, or give one to a crystal that really has none."], "caution": "The crystal's structure or ground state is in some doubt; see the notes after the results.", "values": {"filled_shells": {"Tl 6s": {"electrons_per_atom": 1.9, "centre_eV": -5.18, "lower_mark_eV": -6.4, "upper_mark_eV": -1.8}, "Tl 6p": {"electrons_per_atom": 0.9, "centre_eV": null, "lower_mark_eV": null, "upper_mark_eV": -2.6}, "Ce 5d": {"electrons_per_atom": 1.7, "centre_eV": null, "lower_mark_eV": null, "upper_mark_eV": -2.2}, "Ce 4f": {"electrons_per_atom": 1.2, "centre_eV": -0.27, "lower_mark_eV": -2.4, "upper_mark_eV": 0.0}, "Ac 6d": {"electrons_per_atom": 1.8, "centre_eV": null, "lower_mark_eV": null, "upper_mark_eV": -2.3}, "Ac 5f": {"electrons_per_atom": 0.4, "centre_eV": -3.01, "lower_mark_eV": -5.7, "upper_mark_eV": -1.9}, "S 3p": {"electrons_per_atom": 4.6, "centre_eV": -2.99, "lower_mark_eV": -4.5, "upper_mark_eV": -2.0}}, "shares_within_0.3_eV_of_the_valence_band_top_percent": {"Ce 4f": 99}, "shares_within_0.3_eV_of_the_conduction_band_bottom_percent": {"Ce 4f": 86, "Tl 6p": 3, "Ac 6d": 3, "Ce 5d": 3, "S 3p": 2, "Ac 5f": 1, "the rest": 2}, "shares_of_the_highest_filled_state_percent": {"Ce 4f": 100}, "shares_of_the_lowest_empty_state_percent": {"Ce 4f": 81, "Ac 6d": 12, "Tl 6p": 5, "the rest": 2}, "other_spins_edge_below_the_valence_band_top_eV": 1.01, "other_spins_edge_above_the_conduction_band_bottom_eV": 0.38, "top_and_bottom_have_opposite_spins": false}, "structure": {"cell": {"a": 7.457, "b": 4.305, "c": 7.761, "beta": 108.69}, "sites": [["Tl", "1a", 0, 0, 0], ["Tl", "1e", 0.5, 0.5, 0], ["Ce", "1f", 0, 0.5, 0.5], ["Ac", "1g", 0.5, 0, 0.5], ["S", "2m", 0.2269, 0, 0.7084], ["S", "2n", 0.2524, 0.5, 0.2875]], "relaxed_in": "r²SCAN+rVV10", "starting_structure": "a calculated one from the Alexandria database"}, "ground_state": {"method": "r²SCAN+rVV10", "program": "our DFT code", "energy_above_hull_meV_per_atom": 29, "magnetic_order": "ferromagnetic", "kind_of_order_is_decided_in_this_method": false}, "notes_on_the_results": {"notes": ["Part of Tl 6p lies far down, among the s bands, which pull its lower mark down to −12.8 eV, and can pull its centre too, which comes out at −4.81 eV, so neither is given as a value.", "Part of Ce 5d lies far down, among the s bands, which pull its lower mark down to −12.6 eV, and can pull its centre too, which comes out at −4.34 eV, so neither is given as a value.", "Part of Ac 6d lies far down, among the s bands, which pull its lower mark down to −12.8 eV, and can pull its centre too, which comes out at −4.91 eV, so neither is given as a value.", "The remaining notes are on the crystal's structure and ground state.", "The magnetic order is undecided, since the lowest states are too close to rank with confidence.", "The gap depends on the order: in r²SCAN+rVV10 and on the same k-points, another state, with opposed spins and no net moment, has a gap that is 0.09 eV wider.", "Beside the open 4f shell of trivalent Ce, the gap in r²SCAN+rVV10 usually opens at the 4f levels, and one of this size was typically a third of HSE06's in our tests."]}, "run_times": {"this_property": ["Our DFT code, r²SCAN+rVV10 single point with density of states (8 atoms, 112 k-points, 832-point k-mesh for the density of states, spin-polarised): 3.2 min on 16 vCPUs (Intel Xeon)."]}}